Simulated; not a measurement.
{"formula": "TmNi2Al3", "space_group": "P6/mmm", "property": "surface energy and work function", "of": {"face": "(0 0 0 1)", "terminations": ["Tm2Al6, with TmNi6Al3 at 2.02 Å beneath it as cut", "TmNi6Al3, with Tm2Al6 at 2.02 Å beneath it as cut"]}, "method": {"name": "r²SCAN on a slab", "program": "our DFT code", "known_error": "In our r²SCAN tests, work functions were 0.2 eV too low on average and up to 0.7 (37 faces of 16 crystals), and five elements' mean surface energies within 21% of measurement; compounds' are untested."}, "notes": ["The slab has no spin, so any moment that Ni would take up at the face is left out.", "The surface stress is rough: in our test on one face of a metal, it went from 0.8 to 1.9 N/m with the mesh and the thickness.", "The slab's two sides differ, so its energy and stress are their means, and any pair of numbers is in the order of the terminations.", "The slab is bare and stoichiometric. A learned potential (PET-OMat) chose its cut and starting positions, from which r²SCAN relaxed it, with its middle held. A reconstruction may have been missed, and no other thickness was tried.", "The remaining notes are on the crystal's structure and ground state.", "Tm is calculated as trivalent, with its 4f electrons held in the core, so their moment and levels are left out. Its PAW file is pslibrary's, regenerated with an added f projector that was set by agreement with VASP."], "values": {"mean_surface_energy_J_per_m2": 1.83, "work_function_eV": [4.35, 4.46], "mean_tensile_surface_stress_averaged_over_directions_N_per_m": 2.1, "outer_atoms_move_out_from_slab_middle_A": [{"Tm": -0.26, "Al": 0.06}, {"Tm": 0.04, "Ni": -0.1, "Al": 0.07}]}, "structure": {"cell": {"a": 8.892, "c": 4.037}, "sites": [["Tm", "1a", 0, 0, 0], ["Tm", "2d", "1/3", "2/3", 0.5], ["Ni", "6l", 0.1807, 0.3614, 0], ["Al", "3f", 0.5, 0, 0], ["Al", "6k", 0.2981, 0, 0.5]], "relaxed_in": "r²SCAN", "starting_structure": "a calculated one from the Materials Project", "slab": {"atoms": 54, "thickness_A": 12.1, "surface_cell": {"a": 8.89, "b": 8.89, "gamma": 120.0}}}, "ground_state": {"method": "r²SCAN", "program": "our DFT code", "energy_above_hull_meV_per_atom": 0, "magnetic_order_without_4f_moments": "none"}, "notes_on_the_results": {"notes": ["The cut breaks 17.5 Ni–Al (2.46 Å), 17.5 Tm–Al (3.27 to 3.33 Å), 8.8 Al–Al (2.70 Å) and 8.8 Tm–Ni (3.10 Å) bonds per nm², for the two new faces together."]}, "run_times": {"this_property": ["The learned potential PET-OMat, first guess at the structure, which DFT may not use (18 atoms): 8 s on 4 vCPUs (AMD EPYC).", "The learned potential PET-OMat, screening and relaxations of candidate slabs, 4 runs (at most 112 atoms): from 37 s (1 face) to 4.4 min (9 faces) on 16 vCPUs, summing to 8.2 min.", "Our DFT code, r²SCAN relaxation in a fixed cell, 5 runs (cell with vacuum): from 33 s (54 atoms, 25 k-points, 4 steps) to 3.3 min (108 atoms, 15 k-points, 6 steps) on 16 vCPUs (AMD EPYC), summing to 7.1 min.", "Our DFT code, r²SCAN single point, 10 runs: from 13 s (18 atoms, 833 k-points) to 2.9 min (108 atoms, 28 k-points, cell with vacuum) on 16 vCPUs, summing to 12 min.", "Together these used 7.2 vCPU-hours.", "These runs were for 5 cuts of its faces together."]}}